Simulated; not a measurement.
{"material": "amorphous Nb₀.₇Si₀.₃O₁.₄₃N₀.₆₁ on InP", "family": "amorphous insulators on silicon, germanium and other cubic channels", "design": {"channel": "InP", "host": "Nb", "guest": "Si", "share": 0.3, "nitrogen": 0.3}, "what": "one periodic stack of amorphous Nb₀.₇Si₀.₃O₁.₄₃N₀.₆₁ and InP(001), with two interfaces", "formula": "In48Nb35N33O80P40Si15", "method": "A stack is periodic, with two abrupt interfaces on InP(001), and has no native oxide, interlayer, hydrogen or fixed charge. Both of the channel's faces end in In. The insulator has just enough extra anions to take the electrons of the faces' cut bonds. The insulator was melted and quenched between the faces by the learned potential PET-MAD, with every mass set to 25 u, under restraints that keep the channel whole, its back bonds free of anions, the anions apart and the film unpolarised. Then r²SCAN relaxed it for up to about eight steps at one k-point, with the channel's inner planes held, and lined up the two sides by the potentials at their atoms. The insulator's edges are medians over 6 cells of the glass alone, which PET-MAD quenched and r²SCAN relaxed. They are from PBE0 with 1/ε∞ of exact exchange, in one snapshot of PET-MAD's zero-point and 300 K vibrations. The channel's edges are HSE06's at r²SCAN's lattice, with the valence edge raised as spin–orbit coupling raises r²SCAN's. The code is our DFT code, but for the channel's lattice and spin–orbit shift and the glass's ε∞, which are VASP's.", "check_against_measurements": {"summary": "This method failed its check, against internal photoemission from one group on 12 channels and photoemission from seven groups on silicon. Between channels, a change in the insulator's conduction edge over the channel's valence edge was 0.68 eV off (root mean square), where 0.5 was allowed and predicting no change gives 0.70. A change of insulator was 0.69 eV off for electrons, against 0.64, and 0.87 for holes, against 0.92. Without silica, both were about twice as far off as predicting no change. Against internal photoemission, the conduction edges of insulators other than silica lay 0.5 eV too low on silicon, on average, and 0.5 eV too high on germanium. Barriers for holes were 0.7 eV too high on average, and Al₂O₃'s and HfO₂'s on silicon 0.9 to 2.3 eV too high. Nine of the alloy channels weren't compared, SiGe among them. The channel's gap, which the barrier for electrons subtracts, is unchecked, as are the density, the permittivity and the bonds.", "properties": {}}, "caveats": ["The potential feels no long-range field, and it sets where the ions near the interface end up, and so the interface's dipole. Melting eight pairs again in r²SCAN moved their mean barriers by up to 0.7 eV, and the standard errors leave that out.", "A stack has a gap if r²SCAN gives it over 0.3 eV at its one k-point. The others are averaged in, and the mean is unsound if they are the majority.", "By our own rule, a cell is partly crystallised if its cations' strongest Bragg peak is over half a perfect crystal's. Glassy ones have 0.15 to 0.4 of it, and some lie between.", "The hybrid's gaps of these glasses can miss those of real films by about 2 eV either way. Silica's is 9.9 eV against a measured 8.9 (Afanas'ev and Stesmans, 2000)."], "this_stack": {"electron_barrier_ev": 1.004, "hole_barrier_ev": 1.793, "r2scan_gap_at_one_k_point_ev": 1.625}, "mean_of_all_stacks": {"electron_barrier_ev": 1.338, "hole_barrier_ev": 1.461, "percent_with_a_gap": 100.0}, "partly_crystallised": false, "strongest_bragg_peak_of_the_cations": 0.18, "mean_atom_of_the_channel_faces": {"bonds_to_insulator_anions": 2.25, "bonds_to_insulator_cations": 0.188, "bonds_along_the_face": 0.0, "share_with_under_four_bonds": 0.0}, "largest_force_left_ev_angstrom": 0.216, "quench_ps": 13.8, "structure_from_learned_potential": {"lattice_angstrom": [[11.81, 0.0, 0.0], [0.0, 11.81, 0.0], [0.0, 0.0, 34.675]], "sites_fractional": [["In", 0.0009, 0.0071, 0.4211], ["In", 0.2805, 0.2862, 0.4273], ["In", 0.0069, 0.5093, 0.4168], ["In", 0.259, 0.7511, 0.4278], ["In", 0.4963, 0.0011, 0.4156], ["In", 0.7515, 0.2782, 0.4327], ["In", 0.4747, 0.4921, 0.439], ["In", 0.7993, 0.7921, 0.4295], ["P", 0.1327, 0.3752, 0.3803], ["P", 0.3748, 0.1399, 0.3806], ["P", 0.1364, 0.8817, 0.3845], ["P", 0.3881, 0.6285, 0.3858], ["P", 0.6173, 0.3879, 0.3891], ["P", 0.8711, 0.1437, 0.3868], ["P", 0.6398, 0.8752, 0.3848], ["P", 0.8741, 0.6401, 0.3821], ["In", 0.003, 0.2541, 0.3403], ["In", 0.2544, 0.0065, 0.34], ["In", 0.0071, 0.7555, 0.3405], ["In", 0.2574, 0.5081, 0.3414], ["In", 0.5085, 0.2592, 0.3407], ["In", 0.755, 0.0075, 0.3412], ["In", 0.5066, 0.752, 0.3415], ["In", 0.7478, 0.5039, 0.3427], ["P", 0.125, 0.125, 0.298], ["P", 0.375, 0.375, 0.298], ["P", 0.125, 0.625, 0.298], ["P", 0.375, 0.875, 0.298], ["P", 0.625, 0.125, 0.298], ["P", 0.875, 0.375, 0.298], ["P", 0.625, 0.625, 0.298], ["P", 0.875, 0.875, 0.298], ["In", 0.0, 0.0, 0.2554], ["In", 0.25, 0.25, 0.2554], ["In", 0.0, 0.5, 0.2554], ["In", 0.25, 0.75, 0.2554], ["In", 0.5, 0.0, 0.2554], ["In", 0.75, 0.25, 0.2554], ["In", 0.5, 0.5, 0.2554], ["In", 0.75, 0.75, 0.2554], ["P", 0.125, 0.375, 0.2129], ["P", 0.375, 0.125, 0.2129], ["P", 0.125, 0.875, 0.2129], ["P", 0.375, 0.625, 0.2129], ["P", 0.625, 0.375, 0.2129], ["P", 0.875, 0.125, 0.2129], ["P", 0.625, 0.875, 0.2129], ["P", 0.875, 0.625, 0.2129], ["In", 0.0, 0.25, 0.1703], ["In", 0.25, 0.0, 0.1703], ["In", 0.0, 0.75, 0.1703], ["In", 0.25, 0.5, 0.1703], ["In", 0.5, 0.25, 0.1703], ["In", 0.75, 0.0, 0.1703], ["In", 0.5, 0.75, 0.1703], ["In", 0.75, 0.5, 0.1703], ["P", 0.125, 0.125, 0.1277], ["P", 0.375, 0.375, 0.1277], ["P", 0.125, 0.625, 0.1277], ["P", 0.375, 0.875, 0.1277], ["P", 0.625, 0.125, 0.1277], ["P", 0.875, 0.375, 0.1277], ["P", 0.625, 0.625, 0.1277], ["P", 0.875, 0.875, 0.1277], ["In", 0.001, 0.0036, 0.086], ["In", 0.2511, 0.2496, 0.0814], ["In", 0.9986, 0.4979, 0.0846], ["In", 0.2465, 0.7542, 0.0866], ["In", 0.5064, 0.9905, 0.0853], ["In", 0.7472, 0.2523, 0.0863], ["In", 0.4969, 0.4971, 0.0838], ["In", 0.749, 0.7461, 0.0851], ["P", 0.111, 0.3704, 0.0376], ["P", 0.3916, 0.1175, 0.0413], ["P", 0.1281, 0.882, 0.0429], ["P", 0.3554, 0.619, 0.0446], ["P", 0.6246, 0.3701, 0.0411], ["P", 0.8686, 0.1218, 0.0457], ["P", 0.613, 0.8513, 0.0406], ["P", 0.8629, 0.6131, 0.0428], ["In", 0.9498, 0.266, 0.9984], ["In", 0.2859, 0.9721, 0.0003], ["In", 0.9816, 0.7585, 0.0091], ["In", 0.1987, 0.5366, 0.001], ["In", 0.5541, 0.2056, 0.9995], ["In", 0.7521, 0.9829, 0.0065], ["In", 0.4848, 0.7139, 0.9965], ["In", 0.7311, 0.4981, 0.9916], ["N", 0.7445, 0.2669, 0.5797], ["O", 0.8282, 0.7789, 0.807], ["O", 0.4486, 0.2573, 0.7813], ["Nb", 0.5269, 0.2081, 0.4983], ["O", 0.7295, 0.6793, 0.4675], ["Nb", 0.6931, 0.5961, 0.5097], ["O", 0.0506, 0.821, 0.8271], ["O", 0.5198, 0.8005, 0.599], ["O", 0.0144, 0.1368, 0.9619], ["Nb", 0.7577, 0.6461, 0.8349], ["Nb", 0.4069, 0.9567, 0.4978], ["O", 0.6265, 0.5717, 0.7038], ["O", 0.7571, 0.6457, 0.9552], ["Nb", 0.8526, 0.8952, 0.5838], ["O", 0.2706, 0.035, 0.5057], ["Nb", 0.6248, 0.1177, 0.7287], ["O", 0.686, 0.0571, 0.8892], ["N", 0.31, 0.9669, 0.592], ["O", 0.925, 0.3048, 0.5163], ["O", 0.1382, 0.8888, 0.6363], ["N", 0.5165, 0.0533, 0.4737], ["O", 0.2809, 0.9982, 0.9013], ["O", 0.6474, 0.8034, 0.7415], ["O", 0.2736, 0.7975, 0.7999], ["O", 0.5866, 0.8327, 0.6686], ["O", 0.7387, 0.4024, 0.8987], ["O", 0.2857, 0.7377, 0.6116], ["O", 0.4554, 0.4874, 0.8919], ["N", 0.9054, 0.9059, 0.459], ["Nb", 0.0922, 0.7519, 0.9261], ["Si", 0.0567, 0.9955, 0.6459], ["N", 0.633, 0.4886, 0.5626], ["O", 0.6249, 0.5506, 0.8508], ["Si", 0.1771, 0.1368, 0.4991], ["O", 0.0758, 0.6413, 0.8771], ["Nb", 0.6681, 0.3653, 0.8496], ["Nb", 0.3011, 0.3295, 0.5647], ["N", 0.6855, 0.2323, 0.4907], ["O", 0.0484, 0.0246, 0.7869], ["O", 0.2859, 0.6061, 0.8427], ["O", 0.4134, 0.4176, 0.6727], ["O", 0.4578, 0.2767, 0.4582], ["Nb", 0.9676, 0.6191, 0.6187], ["O", 0.8757, 0.4005, 0.4483], ["O", 0.6616, 0.8853, 0.937], ["Si", 0.9211, 0.4236, 0.4928], ["O", 0.9584, 0.4719, 0.9068], ["N", 0.4766, 0.485, 0.7475], ["N", 0.372, 0.8363, 0.9645], ["N", 0.7465, 0.0635, 0.7021], ["N", 0.5615, 0.2459, 0.8542], ["O", 0.0195, 0.2279, 0.8147], ["O", 0.8349, 0.5104, 0.5146], ["Si", 0.586, 0.8899, 0.6263], ["N", 0.8782, 0.5545, 0.8414], ["Si", 0.9981, 0.5275, 0.8664], ["Nb", 0.3714, 0.1416, 0.9232], ["N", 0.2056, 0.3281, 0.782], ["Si", 0.3711, 0.9986, 0.6979], ["Nb", 0.8158, 0.7369, 0.7501], ["O", 0.0457, 0.4749, 0.4846], ["O", 0.8917, 0.7521, 0.6082], ["O", 0.0944, 0.4525, 0.8434], ["O", 0.4531, 0.7409, 0.8833], ["Nb", 0.7258, 0.4175, 0.5986], ["O", 0.9393, 0.6478, 0.7438], ["O", 0.0099, 0.9783, 0.69], ["N", 0.3032, 0.4465, 0.4555], ["N", 0.8436, 0.3747, 0.9676], ["Nb", 0.2698, 0.5931, 0.5839], ["O", 0.2843, 0.6792, 0.4844], ["Nb", 0.5511, 0.626, 0.7502], ["Nb", 0.6525, 0.1134, 0.8383], ["O", 0.8223, 0.7941, 0.6947], ["O", 0.6313, 0.7101, 0.5419], ["O", 0.1281, 0.1134, 0.6494], ["O", 0.6703, 0.109, 0.7805], ["N", 0.661, 0.0942, 0.97], ["N", 0.5559, 0.5231, 0.4928], ["Nb", 0.1845, 0.7387, 0.8438], ["O", 0.4605, 0.2754, 0.9486], ["O", 0.0984, 0.6176, 0.5906], ["Si", 0.8612, 0.3785, 0.9198], ["O", 0.8069, 0.8534, 0.5362], ["O", 0.1046, 0.9039, 0.9483], ["O", 0.3278, 0.1219, 0.685], ["Nb", 0.1432, 0.1791, 0.7801], ["N", 0.4425, 0.3546, 0.5387], ["Si", 0.2005, 0.1788, 0.6822], ["Si", 0.5043, 0.7356, 0.558], ["O", 0.4507, 0.8326, 0.5291], ["N", 0.3387, 0.2224, 0.6005], ["N", 0.2796, 0.457, 0.6122], ["Si", 0.5499, 0.851, 0.713], ["Nb", 0.9407, 0.9608, 0.5119], ["O", 0.0017, 0.61, 0.671], ["Nb", 0.3822, 0.875, 0.9127], ["Nb", 0.5645, 0.421, 0.6908], ["Nb", 0.2981, 0.8057, 0.7472], ["O", 0.5969, 0.2729, 0.7144], ["O", 0.1767, 0.1758, 0.4548], ["O", 0.743, 0.7417, 0.879], ["N", 0.2277, 0.7964, 0.8901], ["Nb", 0.2071, 0.5438, 0.482], ["O", 0.3045, 0.4786, 0.9572], ["O", 0.1737, 0.7479, 0.7201], ["N", 0.5429, 0.5466, 0.9723], ["N", 0.443, 0.7552, 0.729], ["O", 0.3359, 0.2119, 0.8753], ["O", 0.2069, 0.2389, 0.5292], ["O", 0.9449, 0.9945, 0.6197], ["Nb", 0.1049, 0.6032, 0.7158], ["O", 0.2673, 0.1105, 0.8036], ["O", 0.2288, 0.5029, 0.5391], ["N", 0.8462, 0.0601, 0.5438], ["O", 0.9397, 0.7784, 0.9148], ["N", 0.4293, 0.608, 0.5598], ["O", 0.1411, 0.1688, 0.7249], ["O", 0.3911, 0.4444, 0.8172], ["N", 0.2081, 0.5221, 0.69], ["Si", 0.5039, 0.4885, 0.5395], ["N", 0.2513, 0.1214, 0.9589], ["Nb", 0.9444, 0.9261, 0.8058], ["O", 0.8716, 0.5004, 0.6062], ["Nb", 0.4132, 0.0793, 0.5925], ["O", 0.1272, 0.6242, 0.4382], ["Nb", 0.8595, 0.9449, 0.7032], ["N", 0.5035, 0.0476, 0.8304], ["O", 0.7739, 0.2528, 0.837], ["Nb", 0.7841, 0.7769, 0.9319], ["O", 0.9095, 0.2618, 0.8994], ["O", 0.4927, 0.6613, 0.8037], ["O", 0.8532, 0.0349, 0.8348], ["N", 0.0552, 0.0825, 0.8806], ["N", 0.1031, 0.6641, 0.9701], ["O", 0.3432, 0.9002, 0.6658], ["O", 0.3757, 0.887, 0.4497], ["O", 0.2149, 0.3084, 0.6701], ["O", 0.5283, 0.0157, 0.6262], ["N", 0.6459, 0.4053, 0.646], ["Si", 0.48, 0.3926, 0.7845], ["Nb", 0.4498, 0.4478, 0.9442], ["N", 0.8805, 0.901, 0.7547], ["O", 0.0552, 0.0731, 0.5017], ["O", 0.7148, 0.9094, 0.6119], ["O", 0.8543, 0.8562, 0.9793], ["Nb", 0.8022, 0.2101, 0.5346], ["Nb", 0.1126, 0.0579, 0.9321], ["Si", 0.2801, 0.4265, 0.6616], ["Nb", 0.9434, 0.1655, 0.8572], ["Si", 0.6256, 0.0197, 0.9304], ["Nb", 0.457, 0.6086, 0.8528], ["O", 0.7077, 0.6239, 0.777], ["O", 0.4722, 0.0947, 0.5412], ["O", 0.6119, 0.3961, 0.7984], ["O", 0.0084, 0.8863, 0.5517], ["Nb", 0.2166, 0.4641, 0.8074], ["N", 0.4817, 0.0189, 0.922], ["O", 0.1579, 0.5657, 0.7712], ["N", 0.5064, 0.9927, 0.716], ["Nb", 0.4078, 0.1697, 0.8268], ["Si", 0.2709, 0.8699, 0.6252], ["O", 0.2919, 0.9585, 0.7354]]}, "structure_after_r2scan": {"lattice_angstrom": [[11.81, 0.0, 0.0], [0.0, 11.81, 0.0], [0.0, 0.0, 34.675]], "sites_fractional": [["In", 0.0162, 0.0201, 0.4276], ["In", 0.265, 0.2757, 0.4271], ["In", 0.0064, 0.5106, 0.4146], ["In", 0.2568, 0.7467, 0.4273], ["In", 0.4923, 0.9969, 0.4146], ["In", 0.7522, 0.2791, 0.429], ["In", 0.4695, 0.4848, 0.4376], ["In", 0.8037, 0.7973, 0.4285], ["P", 0.1291, 0.373, 0.3792], ["P", 0.3702, 0.1371, 0.3807], ["P", 0.1336, 0.8836, 0.3863], ["P", 0.3872, 0.6266, 0.3856], ["P", 0.614, 0.3875, 0.3877], ["P", 0.8743, 0.1387, 0.3882], ["P", 0.6397, 0.8751, 0.3845], ["P", 0.8734, 0.6423, 0.3813], ["In", 0.9991, 0.25, 0.3402], ["In", 0.2514, 0.003, 0.3401], ["In", 0.0088, 0.7582, 0.3407], ["In", 0.2574, 0.5072, 0.3414], ["In", 0.5056, 0.2562, 0.3407], ["In", 0.7557, 0.0074, 0.3416], ["In", 0.5061, 0.751, 0.3417], ["In", 0.7473, 0.5041, 0.3424], ["P", 0.125, 0.125, 0.298], ["P", 0.375, 0.375, 0.298], ["P", 0.125, 0.625, 0.298], ["P", 0.375, 0.875, 0.298], ["P", 0.625, 0.125, 0.298], ["P", 0.875, 0.375, 0.298], ["P", 0.625, 0.625, 0.298], ["P", 0.875, 0.875, 0.298], ["In", 0.0, 0.0, 0.2554], ["In", 0.25, 0.25, 0.2554], ["In", 0.0, 0.5, 0.2554], ["In", 0.25, 0.75, 0.2554], ["In", 0.5, 0.0, 0.2554], ["In", 0.75, 0.25, 0.2554], ["In", 0.5, 0.5, 0.2554], ["In", 0.75, 0.75, 0.2554], ["P", 0.125, 0.375, 0.2129], ["P", 0.375, 0.125, 0.2129], ["P", 0.125, 0.875, 0.2129], ["P", 0.375, 0.625, 0.2129], ["P", 0.625, 0.375, 0.2129], ["P", 0.875, 0.125, 0.2129], ["P", 0.625, 0.875, 0.2129], ["P", 0.875, 0.625, 0.2129], ["In", 0.0, 0.25, 0.1703], ["In", 0.25, 0.0, 0.1703], ["In", 0.0, 0.75, 0.1703], ["In", 0.25, 0.5, 0.1703], ["In", 0.5, 0.25, 0.1703], ["In", 0.75, 0.0, 0.1703], ["In", 0.5, 0.75, 0.1703], ["In", 0.75, 0.5, 0.1703], ["P", 0.125, 0.125, 0.1277], ["P", 0.375, 0.375, 0.1277], ["P", 0.125, 0.625, 0.1277], ["P", 0.375, 0.875, 0.1277], ["P", 0.625, 0.125, 0.1277], ["P", 0.875, 0.375, 0.1277], ["P", 0.625, 0.625, 0.1277], ["P", 0.875, 0.875, 0.1277], ["In", 0.004, 0.0008, 0.0858], ["In", 0.2533, 0.2477, 0.0811], ["In", 0.0006, 0.4958, 0.0841], ["In", 0.2481, 0.7525, 0.0862], ["In", 0.5078, 0.9891, 0.0848], ["In", 0.7498, 0.2497, 0.0861], ["In", 0.4994, 0.4946, 0.0835], ["In", 0.7514, 0.7436, 0.0847], ["P", 0.1134, 0.3674, 0.0367], ["P", 0.3949, 0.1167, 0.0401], ["P", 0.1314, 0.8804, 0.0419], ["P", 0.3582, 0.6168, 0.044], ["P", 0.6285, 0.368, 0.0404], ["P", 0.8713, 0.1187, 0.0451], ["P", 0.615, 0.8485, 0.0397], ["P", 0.8653, 0.6107, 0.0417], ["In", 0.9539, 0.2603, 0.9974], ["In", 0.2909, 0.9678, 0.9993], ["In", 0.9867, 0.7551, 0.008], ["In", 0.2034, 0.5335, 0.0001], ["In", 0.5601, 0.2019, 0.9986], ["In", 0.7562, 0.9785, 0.0056], ["In", 0.4901, 0.7077, 0.9955], ["In", 0.7372, 0.4928, 0.9903], ["N", 0.7257, 0.2526, 0.5745], ["O", 0.8352, 0.7738, 0.8065], ["O", 0.4564, 0.253, 0.7798], ["Nb", 0.5202, 0.2033, 0.4963], ["O", 0.7258, 0.6786, 0.4637], ["Nb", 0.6934, 0.5947, 0.5057], ["O", 0.0571, 0.8145, 0.825], ["O", 0.5264, 0.7922, 0.5971], ["O", 0.0206, 0.1312, 0.9611], ["Nb", 0.7648, 0.6409, 0.8342], ["Nb", 0.4066, 0.9509, 0.4968], ["O", 0.641, 0.556, 0.704], ["O", 0.7621, 0.6425, 0.9545], ["Nb", 0.8731, 0.8606, 0.5902], ["O", 0.2669, 0.0262, 0.5026], ["Nb", 0.6377, 0.1077, 0.727], ["O", 0.6915, 0.0553, 0.8881], ["N", 0.3125, 0.9559, 0.5915], ["O", 0.9165, 0.3026, 0.5141], ["O", 0.1465, 0.8722, 0.6383], ["N", 0.5168, 0.0473, 0.4725], ["O", 0.2883, 0.9923, 0.9007], ["O", 0.6583, 0.7931, 0.7387], ["O", 0.2792, 0.7802, 0.7966], ["O", 0.5988, 0.8244, 0.6659], ["O", 0.7448, 0.396, 0.8969], ["O", 0.291, 0.7254, 0.6108], ["O", 0.4638, 0.4849, 0.8914], ["N", 0.9091, 0.9068, 0.4605], ["Nb", 0.0985, 0.7485, 0.9249], ["Si", 0.0691, 0.9725, 0.6555], ["N", 0.6385, 0.4852, 0.5596], ["O", 0.6333, 0.5426, 0.8493], ["Si", 0.1692, 0.1242, 0.4989], ["O", 0.0805, 0.6358, 0.8758], ["Nb", 0.676, 0.362, 0.8473], ["Nb", 0.3034, 0.3201, 0.5628], ["N", 0.6764, 0.2402, 0.4859], ["O", 0.0552, 0.0195, 0.7881], ["O", 0.2939, 0.5992, 0.8428], ["O", 0.4206, 0.3946, 0.6733], ["O", 0.4458, 0.2672, 0.4571], ["Nb", 0.9739, 0.5797, 0.6213], ["O", 0.8771, 0.4012, 0.446], ["O", 0.6683, 0.8822, 0.9355], ["Si", 0.9202, 0.4221, 0.4907], ["O", 0.9646, 0.4646, 0.9055], ["N", 0.4804, 0.4798, 0.7456], ["N", 0.3773, 0.8321, 0.9629], ["N", 0.7602, 0.0502, 0.7015], ["N", 0.5671, 0.2446, 0.8514], ["O", 0.0282, 0.2217, 0.8139], ["O", 0.837, 0.5129, 0.5116], ["Si", 0.5962, 0.8817, 0.6235], ["N", 0.8856, 0.5485, 0.8395], ["Si", 0.0044, 0.5209, 0.8654], ["Nb", 0.3777, 0.1364, 0.922], ["N", 0.217, 0.3145, 0.7868], ["Si", 0.3823, 0.9876, 0.6963], ["Nb", 0.8274, 0.7317, 0.7489], ["O", 0.0477, 0.4683, 0.485], ["O", 0.9024, 0.7184, 0.6129], ["O", 0.1013, 0.4464, 0.8428], ["O", 0.4586, 0.7364, 0.8809], ["Nb", 0.7227, 0.4031, 0.595], ["O", 0.9518, 0.644, 0.7434], ["O", 0.0399, 0.9582, 0.701], ["N", 0.2978, 0.4377, 0.4538], ["N", 0.8489, 0.3688, 0.9662], ["Nb", 0.2796, 0.5803, 0.5833], ["O", 0.2834, 0.6708, 0.4839], ["Nb", 0.5624, 0.6172, 0.7486], ["Nb", 0.6638, 0.1092, 0.8367], ["O", 0.8339, 0.7836, 0.6933], ["O", 0.6337, 0.7092, 0.5382], ["O", 0.1297, 0.0958, 0.652], ["O", 0.6818, 0.1015, 0.7783], ["N", 0.667, 0.0905, 0.9689], ["N", 0.5561, 0.5175, 0.4904], ["Nb", 0.1881, 0.7317, 0.8424], ["O", 0.4676, 0.2707, 0.9476], ["O", 0.1041, 0.5904, 0.5942], ["Si", 0.8668, 0.3712, 0.9182], ["O", 0.8446, 0.8192, 0.5394], ["O", 0.1111, 0.8991, 0.9481], ["O", 0.3362, 0.1095, 0.6826], ["Nb", 0.1537, 0.1644, 0.781], ["N", 0.446, 0.3474, 0.5374], ["Si", 0.2088, 0.1669, 0.6819], ["Si", 0.5075, 0.7293, 0.556], ["O", 0.448, 0.8252, 0.5282], ["N", 0.3363, 0.21, 0.5977], ["N", 0.2928, 0.4437, 0.6112], ["Si", 0.5616, 0.8419, 0.7103], ["Nb", 0.9242, 0.9539, 0.5143], ["O", 0.0026, 0.5666, 0.6732], ["Nb", 0.3891, 0.8696, 0.9112], ["Nb", 0.5734, 0.4092, 0.6897], ["Nb", 0.3069, 0.7936, 0.7444], ["O", 0.6125, 0.2621, 0.712], ["O", 0.1538, 0.1552, 0.4529], ["O", 0.7496, 0.7353, 0.8783], ["N", 0.2327, 0.7908, 0.8882], ["Nb", 0.2059, 0.5365, 0.4815], ["O", 0.3102, 0.474, 0.9564], ["O", 0.1866, 0.7304, 0.7163], ["N", 0.5473, 0.5405, 0.9718], ["N", 0.4546, 0.7459, 0.7268], ["O", 0.3437, 0.205, 0.8742], ["O", 0.2084, 0.2328, 0.5247], ["O", 0.9375, 0.9559, 0.6403], ["Nb", 0.1176, 0.5849, 0.7155], ["O", 0.2799, 0.0985, 0.803], ["O", 0.2334, 0.4944, 0.5386], ["N", 0.8119, 0.0535, 0.5285], ["O", 0.9462, 0.7753, 0.9139], ["N", 0.4352, 0.6002, 0.5583], ["O", 0.1579, 0.1643, 0.7257], ["O", 0.4031, 0.4397, 0.8166], ["N", 0.2206, 0.5077, 0.6883], ["Si", 0.5085, 0.4812, 0.5371], ["N", 0.2582, 0.1167, 0.958], ["Nb", 0.9472, 0.9185, 0.8042], ["O", 0.8764, 0.4667, 0.6041], ["Nb", 0.4155, 0.0687, 0.5911], ["O", 0.125, 0.6211, 0.4383], ["Nb", 0.8755, 0.9339, 0.6986], ["N", 0.5167, 0.0425, 0.828], ["O", 0.7817, 0.2482, 0.8348], ["Nb", 0.7904, 0.7732, 0.9313], ["O", 0.915, 0.2545, 0.898], ["O", 0.5052, 0.6524, 0.8025], ["O", 0.8563, 0.0312, 0.8333], ["N", 0.061, 0.0763, 0.8803], ["N", 0.1073, 0.6603, 0.9689], ["O", 0.3534, 0.8876, 0.6646], ["O", 0.3759, 0.8805, 0.4489], ["O", 0.219, 0.294, 0.6666], ["O", 0.5355, 0.0063, 0.6232], ["N", 0.6418, 0.3992, 0.6425], ["Si", 0.4889, 0.3881, 0.7829], ["Nb", 0.455, 0.4421, 0.9435], ["N", 0.8906, 0.8949, 0.7531], ["O", 0.0505, 0.0592, 0.5064], ["O", 0.7249, 0.8993, 0.6084], ["O", 0.8598, 0.8532, 0.9782], ["Nb", 0.7878, 0.2105, 0.5278], ["Nb", 0.1192, 0.0528, 0.9315], ["Si", 0.2903, 0.4101, 0.6601], ["Nb", 0.9505, 0.1587, 0.8556], ["Si", 0.6313, 0.0165, 0.9293], ["Nb", 0.4627, 0.6017, 0.8514], ["O", 0.7184, 0.6196, 0.7758], ["O", 0.4642, 0.0857, 0.539], ["O", 0.6221, 0.3925, 0.7954], ["O", 0.9958, 0.9341, 0.5686], ["Nb", 0.2274, 0.4542, 0.8081], ["N", 0.4885, 0.0143, 0.9206], ["O", 0.1687, 0.5471, 0.7688], ["N", 0.5181, 0.9833, 0.7136], ["Nb", 0.4206, 0.1649, 0.8259], ["Si", 0.2783, 0.8577, 0.6247], ["O", 0.3034, 0.947, 0.7337]]}, "definitions": "The barrier for holes is the channel's valence edge less the insulator's, and that for electrons is the insulator's conduction edge less the channel's. By our own rule, the glass's valence edge passes over one filled level for every 20 anions, which in oxides usually puts it 0.2 to 0.7 eV under the highest, and with nitrogen can put it further. Its conduction edge passes over up to as many empty levels that are spread over fewer than ten atoms.", "run_times": ["r²SCAN and HSE06 on the channel's crystal in our DFT code (8 atoms): 28 s on 16 vCPUs (AMD EPYC).", "melt, quench and vibrations of the glass with PET-MAD, 6 runs (104 atoms): 1,892 to 3,090 s each on 4 vCPUs (AMD EPYC).", "r²SCAN relaxation of the glass in our DFT code, 6 runs (104 atoms): 329 to 1,751 s each on 16 vCPUs (AMD EPYC, Intel Xeon).", "levels of the glass in our DFT code, once with HSE06 and twice with dielectric-dependent PBE0, 6 runs (104 atoms): 271 to 624 s each on 16 vCPUs (Intel Xeon).", "melt and quench of the insulator on the channel with PET-MAD, 10 runs (251 atoms): 1,198 to 1,576 s each on 16 vCPUs (AMD EPYC).", "r²SCAN relaxation of the stack in our DFT code, 10 runs (251 atoms): 214 to 502 s each on 16 vCPUs (AMD EPYC, Intel Xeon)."]}